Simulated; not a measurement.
{"formula": "CsNa2TcO4", "space_group": "I-42m", "property": "magnetocrystalline anisotropy and orbital moments", "method": {"name": "r²SCAN with spin–orbit coupling, in the projected form, by second variation, and then self-consistently", "program": "dft", "known_error": "Our tests hardly cover such a crystal, and so don't give its error. r²SCAN has no unique form for spins that can tilt. On 60 random magnets with small cells, in the DFT code but with older PAW data and coarser k-meshes, the spin–orbit part in its multicollinear form, which we trust less, differed from the projected form's by a median of 21%, and had the other sign for 6."}, "notes": ["These values belong to the calculated collinear order, which may well not be the real one, and another order would have others.", "In the calculated order, spins are opposed in all of the Tc–Tc pairs at 5.78 Å and in none at 5.99 Å. The real crystal's pattern can be another.", "With 4d and 5d ions we have set three insulators against measurements, whose sizes are uncertain by a factor of two or three. For SrRu₂O₆ and NaOsO₃ r²SCAN gave the measured easy axis, but a smaller size, by up to about five times, or fifteen with canting left out. For (NH₄)₂ReF₆, with rubidium standing in for its ammonium, it gave about twice the size that a powder's susceptibility suggests, and the other sign.", "The anisotropy is for 0 K, and includes the dipolar energy. We haven't tested the orbital moments against measurements.", "The remaining notes are on the crystal's structure and ground state.", "r²SCAN can choose the wrong magnetic order, or give one to a crystal that really has none."], "caution": "Some of these results are doubtful; see the notes after them.", "structure": {"cell": {"a": 5.99, "c": 7.866}, "sites": [["Cs", "2a", 0, 0, 0], ["Na", "4d", 0, 0.5, 0.25], ["Tc", "2b", 0, 0, 0.5], ["O", "8i", 0.1752, 0.1752, 0.3628]], "relaxed_in": "r²SCAN", "starting_structure": "a calculated one from the Alexandria database"}, "values": {"anisotropy_constant_MJ_per_m3": -0.02, "anisotropy_energy_meV_per_magnetic_atom": -0.017, "easy_plane_at_right_angles_to": "c", "direction_is_clear_of_the_known_error": false, "orbital_moments_μB": {"spins along c": {"Tc": -0.065, "O": 0.003}, "spins along a": {"Tc": -0.065, "O": 0.004}}}, "ground_state": {"method": "r²SCAN", "program": "dft", "energy_above_hull_meV_per_atom": 50, "magnetic_order": "antiferromagnetic"}, "notes_on_the_results": {"notes": ["These values may be far off, even in sign, since it is an insulator whose Tc has 2 of one spin's d orbitals, and none of the other's, over 80% full.", "Spin–orbit coupling is added to the collinear state by second variation, and then self-consistently. In r²SCAN the spin moments within atomic spheres are Tc ±0.92, O ±0.11 μB. Without spin–orbit coupling, and on a rough k-mesh, the gap is about 1.5 eV. With the coupling, the narrowest in the self-consistent runs is 1.48 eV.", "The spins come out lying in the plane at right angles to c. Along c they cost 0.0174 meV per magnetic atom more, so K = −0.0197 MJ/m³. K is less than semilocal functionals usually miss by in an insulator, so which direction is easier isn't settled.", "In meV per magnetic atom, the energy along a less that along c is made of −0.0140 from spin–orbit coupling in second variation, +0.0002 from making it self-consistent and −0.0036 from the dipolar fields between the atoms (without a sample's shape). Half the change in each element's spin–orbit energy is Cs −0.0030, Na +0.0003, Tc −0.0134, O +0.0016. That splits what two elements cause together equally between them, and would add up to the first part if second order were exact.", "Orbital moments are means over a site's atoms, projected on orthogonalised (Löwdin) atomic orbitals, in second variation, and positive where parallel to the atom's spin.", "The dipolar part is summed over the spin density of the run without spin–orbit coupling. It leaves out each atom's field on itself, taking an atom to be all the points that lie nearest to it. With touching spheres as the atoms, it would be −0.0046 meV per magnetic atom, in place of −0.0036.", "In its projected form, r²SCAN sees the spin density only along the direction that is being tested, so a tilt of the spins away from that direction has no exchange field.", "The finest k-mesh has 256 points, with a smearing of 0.05 eV. The directions are compared by their free energies at that smearing. The PAW data and the cutoff, of 594 eV, are the defaults of the DFT code.", "The remaining notes are on the crystal's structure and ground state.", "Without a U, the gap in r²SCAN of a compound with moments on an open d shell can be several times too narrow."]}, "run_times": {"this_property": ["r²SCAN single point (16 atoms, 32 k-points, spin-polarised): 6 s on 16 vCPUs (Intel Xeon).", "NumPy and SciPy, dipolar sum over the spin density: 4 s on 16 vCPUs (Intel Xeon).", "r²SCAN single point with force-theorem magnetic anisotropy, continued from the converged state, 2 runs (16 atoms, 32 k-points, spin-polarised): 16 s and 47 s (256-point k-mesh for the non-self-consistent bands) on 16 vCPUs (Intel Xeon).", "r²SCAN+SOC single point, 2 runs (16 atoms, 256 k-points, non-collinear): 55 to 84 s each on 16 vCPUs (Intel Xeon).", "Together these used 57 vCPU-minutes."]}}